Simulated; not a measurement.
{"formula": "Ba2PdO2F2", "space_group": "I4/mmm", "property": "effective masses", "method": {"name": "HSE06 without spin–orbit coupling or phonons, as the bare bands' conductivity masses, averaged over each edge's carriers at 300 K", "program": "dft"}, "notes": ["Coordinates of k are in the reciprocal axes of the conventional cell.", "The remaining notes are on the crystal's structure and ground state.", "Without a U, r²SCAN can turn an insulating oxide or halide with moments into a metal.", "r²SCAN can give a metal moments that are too large, or that the real one lacks, and can choose the wrong order."], "caution": "Some of these results are doubtful; see the notes after them.", "values": {"electron_mass_mₑ": 0.22, "electron_mass_in_the_lightest_direction_mₑ": 0.15, "electron_mass_in_the_heaviest_direction_mₑ": "over 50", "electron_density_of_states_mass_mₑ": 0.92, "effective_density_of_conduction_states_at_300_K_per_cm3": 2.2e+19, "hole_mass_mₑ": 2.1, "hole_mass_in_the_lightest_direction_mₑ": 1.4, "hole_mass_in_the_heaviest_direction_mₑ": "over 50", "hole_density_of_states_mass_mₑ": 7.6, "effective_density_of_valence_states_at_300_K_per_cm3": 5.2e+20}, "structure": {"cell": {"a": 4.158, "c": 14.031}, "sites": [["Ba", "4e", 0, 0, 0.3653], ["Pd", "2a", 0, 0, 0], ["O", "4c", 0, 0.5, 0], ["F", "4d", 0, 0.5, 0.25]], "relaxed_in": "r²SCAN", "starting_structure": "a measured one from the Crystallography Open Database"}, "ground_state": {"method": "r²SCAN", "program": "dft", "energy_above_hull_meV_per_atom": 57, "magnetic_order": "ferromagnetic", "kind_of_order_is_decided_in_this_method": false}, "notes_on_the_results": {"notes": ["Electrons at 300 K, from the DFT code's levels in HSE06, without spin–orbit coupling, which isn't set up here for magnets. The sums are on a k-mesh of 18,432 points, which is filled where there are carriers. HSE06's levels were found at 42 distinct points, and give a gap of 0.38 eV. The electrons lie in one valley at the zone-boundary point k = (0, 0, 1).", "Over all their valleys, the conductivity mass is 0.15 mₑ in the ab plane and over 1000 along c, with a harmonic mean of 0.22. The density-of-states mass is 0.92 mₑ, and so the complexity factor is 8.3, which is that mass over the conductivity mass's harmonic mean in all three directions, both unrounded, to the power 3/2. Among the calculated states within 0.1 eV of the edge, the next band of its spin lies at least 3.91 eV higher at the same wavevector.", "A mass over 50 mₑ is only rough.", "The density-of-states mass is that of one band with both spins which would hold as many carriers. The masses are averaged over any magnetic domains, with the moments held in their order, which a real crystal may have lost at 300 K.", "Holes at 300 K, from the DFT code's levels in HSE06, without spin–orbit coupling, which isn't set up here for magnets. The sums are on a k-mesh of 5,808 points, which is filled where there are carriers. HSE06's levels were found at 272 distinct points, and give a gap of 0.38 eV. The holes lie in valleys at the zone-boundary point k = (0.5, 0.5, 0).", "Over all their valleys, the conductivity mass is 1.42 mₑ in the ab plane and 820 along c, with a harmonic mean of 2.14. The density-of-states mass is 7.59 mₑ, and so the complexity factor is 6.7, which is that mass over the conductivity mass's harmonic mean in all three directions, both unrounded, to the power 3/2. Somewhere among the calculated states within 0.1 eV of the edge, the band meets the next of its spin.", "HSE06 loses the moments that r²SCAN has, so its gap is that of a state without any."], "on_the_method": {"known_error": "We have no test on magnets or on so narrow a gap, and in our tests on 15 crystals without moments and with gaps over 1 eV, HSE06's electron masses were typically 10% from the measured ones, while holes' are less sure."}}, "run_times": {"this_property": ["HSE06 single point with band energies, 25 runs (7 atoms, 147 k-points, spin-polarised): from 53 s (bands at 2 k-points) to 12 min (bands at 25 k-points) on 16 vCPUs, summing to 1.7 h.", "PBEsol+U single point (7 atoms, 25 k-points, spin-polarised): 5 s on 4 vCPUs (Intel Xeon).", "HSE06 single point (7 atoms, 147 k-points, spin-polarised): 71 s on 16 vCPUs (Intel Xeon).", "Together these used 28 vCPU-hours."]}}